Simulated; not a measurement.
{"formula": "FeCo6Ge3", "space_group": "P2_1/m", "property": "electric field gradients and quadrupole couplings", "method": {"name": "r²SCAN", "program": "dft", "known_error": "In our tests on 74 crystals, none a known magnet or with a U, 83 quadrupole couplings lay typically 10% from the measured ones, but small ones can be far off, and in four salts with nearly degenerate d orbitals Fe's Mössbauer splittings were mostly 1.6 to 3 times too large."}, "notes": ["The gradients are for atoms at rest. Vzz is the tensor's principal value of largest size. A coupling is the size of eQVzz/h, for the isotope's tabulated quadrupole moment Q (Stone, IAEA, INDC(NDS)-0833, 2021). A site's number counts its element's sites in the structure's order.", "The gradients are those of the magnetic state, whose order, uneven filling of the orbitals or slight distortion can give a site a gradient or an asymmetry that the structure's symmetry forbids. Where it makes a site's atoms differ, the largest is given. An NQR line leaves out the hyperfine field of that order, which would split it.", "The remaining notes are on the crystal's structure and ground state.", "r²SCAN puts the magnetic metals Cr, Fe and Co too low in energy beside many of their compounds, so one that has been made can seem unstable, most of all where that element is among its competing phases.", "r²SCAN can give a metal moments that are too large, or that the real one lacks, and can choose the wrong order."], "caution": "Some of these results are doubtful; see the notes after them.", "values": {"sites": {"Fe": {"Vzz_1e21_V_per_m2": 3.01, "asymmetry": 0.11}, "Co1": {"Vzz_1e21_V_per_m2": -2.73, "asymmetry": 0.03, "Vzz_axis": "towards a neighbouring Co", "isotope": "59Co", "quadrupole_coupling_size_MHz": 27.7, "highest_NQR_line_MHz": 5.93}, "Co2": {"Vzz_1e21_V_per_m2": -3.42, "asymmetry": 0.62, "Vzz_axis": "at 56° to its shortest bond (to Ge)", "isotope": "59Co", "quadrupole_coupling_size_MHz": 34.8, "highest_NQR_line_MHz": 7.15}, "Co3": {"Vzz_1e21_V_per_m2": -1.72, "asymmetry": 0.53, "Vzz_axis": "at 46° to its shortest bond (to Ge)", "isotope": "59Co", "quadrupole_coupling_size_MHz": 17.4, "highest_NQR_line_MHz": 3.63}, "Co4": {"Vzz_1e21_V_per_m2": -3.29, "asymmetry": 0.07, "Vzz_axis": "at 56° to its shortest bond (to Ge)", "isotope": "59Co", "quadrupole_coupling_size_MHz": 33.4, "highest_NQR_line_MHz": 7.15}, "Co5": {"Vzz_1e21_V_per_m2": -10.9, "asymmetry": 0.03, "Vzz_axis": "towards a neighbouring Ge", "isotope": "59Co", "quadrupole_coupling_size_MHz": 110, "highest_NQR_line_MHz": 23.6}, "Co6": {"Vzz_1e21_V_per_m2": -2.44, "asymmetry": 0.11, "Vzz_axis": "at 64° to its shortest bond (to Ge)", "isotope": "59Co", "quadrupole_coupling_size_MHz": 24.7, "highest_NQR_line_MHz": 5.3}, "Ge1": {"Vzz_1e21_V_per_m2": 1.88, "asymmetry": 0.35, "isotope": "73Ge", "quadrupole_coupling_size_MHz": 8.9, "highest_NQR_line_MHz": 1.47}, "Ge2": {"Vzz_1e21_V_per_m2": -5.42, "asymmetry": 0.5, "isotope": "73Ge", "quadrupole_coupling_size_MHz": 25.7, "highest_NQR_line_MHz": 4.19}, "Ge3": {"Vzz_1e21_V_per_m2": -3.65, "asymmetry": 0.33, "isotope": "73Ge", "quadrupole_coupling_size_MHz": 17.3, "highest_NQR_line_MHz": 2.86}}}, "structure": {"cell": {"a": 7.001, "b": 4.075, "c": 8.632, "beta": 107.9}, "sites": [["Fe", "2e", 0.0521, 0.25, 0.4022], ["Co", "2e", 0.1435, 0.25, 0.7021], ["Co", "2e", 0.3486, 0.25, 0.304], ["Co", "2e", 0.5474, 0.25, 0.9042], ["Co", "2e", 0.7534, 0.25, 0.4981], ["Co", "2e", 0.8452, 0.25, 0.7969], ["Co", "2e", 0.9506, 0.25, 0.104], ["Ge", "2e", 0.2354, 0.25, 0.0063], ["Ge", "2e", 0.4548, 0.25, 0.6059], ["Ge", "2e", 0.6569, 0.25, 0.2009]], "relaxed_in": "r²SCAN", "starting_structure": "a calculated one from the Alexandria database"}, "ground_state": {"method": "r²SCAN", "program": "dft", "energy_above_hull_meV_per_atom": 123, "magnetic_order": "ferromagnetic"}, "notes_on_the_results": {"notes": ["By Löwdin's projections, Co2's d orbitals hold 7.92 electrons, and dxy + dx²−y² − (dxz + dyz)/2 − dz² is −0.11, with z along the axis of Vzz; Co4's d orbitals hold 7.88 electrons, and dxy + dx²−y² − (dxz + dyz)/2 − dz² is −0.10, with z along the axis of Vzz; Co5's d orbitals hold 7.70 electrons, and dxy + dx²−y² − (dxz + dyz)/2 − dz² is −0.41, with z along the axis of Vzz. These counts move charge from anions to cations, so they compare only between sites with like neighbours, and to about 0.03 electron. A positive imbalance makes Vzz more positive, but uneven p orbitals, which aren't counted, often outweigh it.", "At Fe, Ge1, Ge2 and Ge3, a coarser mesh of k-points may change the gradient by up to a quarter, or by 0.04 × 10²¹ V/m² where it is small.", "The remaining notes are on the crystal's structure and ground state.", "The crystal's relaxation moved far from the starting structure."]}, "run_times": {"this_property": ["r²SCAN single point with electric field gradients, with its SCF unconverged, 2 runs (20 atoms, 770 k-points, spin-polarised): 19 to 25 min each on 16 vCPUs.", "r²SCAN single point with electric field gradients, 2 runs (20 atoms, spin-polarised): 18 min (360 k-points) and 29 min (770 k-points) on 32 vCPUs (Intel Xeon).", "r²SCAN single point, with its SCF unconverged (20 atoms, 360 k-points, spin-polarised): 4.5 min on 16 vCPUs (AMD EPYC).", "r²SCAN single point (20 atoms, 360 k-points, spin-polarised): 15 min on 32 vCPUs (Intel Xeon).", "Together these used 46 vCPU-hours."]}}